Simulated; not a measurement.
{"formula": "V2SiO4", "space_group": "Pnma", "property": "surface energy and band edges", "of": {"face": "(1 1 0)", "termination": "2 O, with SiO at 0.76 Å, O at 0.93 Å, V at 1.48 Å and 2 V at 1.61 Å beneath it as cut"}, "method": {"name": "r²SCAN+U (U = 1 eV on V) on a slab, with HSE06 for the band edges that are marked so", "program": "dft", "known_error": "Magnets with a gap are untested, and on ten faces of other crystals ionisation energies were on average 0.8 eV too low in r²SCAN and 0.4 eV off in HSE06, and up to 1.7 and 1.1 too low. No slab in those tests had a U."}, "notes": ["The slab was started in the crystal's magnetic order, and no other was tried at the face.", "The band edges are the crystal's own, and leave out the face's states in the gap.", "The moments are sizes, for each element's outermost atoms, however deep those lie. Each is within a sphere whose radius is about 0.4 of its atom's shortest bond, so a change in that bond at the face changes the value by that alone.", "The cut isn't flat, but goes round some atoms.", "The cut breaks 20.4 V–O (2.13 to 2.18 Å) bonds per nm², for the two new faces together.", "With a U, the d or f electrons at a face may have several states, and no other was sought.", "The slab is bare and stoichiometric. A learned potential (PET-OMat) chose its cut and starting positions, from which r²SCAN+U relaxed it, with its middle held. A reconstruction may have been missed.", "The remaining notes are on the crystal's structure and ground state.", "A non-collinear magnetic order, of which none was calculated, may be lower.", "In our tests on oxides, the gap in r²SCAN with a U missed measured ones by 0.5 eV on average, and was about as often too wide as too narrow.", "r²SCAN+U can choose the wrong magnetic order, or give one to a crystal that really has none."], "caution": "Some of these results are doubtful; see the notes after them.", "values": {"surface_energy_J_per_m2": 1.66, "ionisation_energy_eV": 4.69, "electron_affinity_eV": 2.56, "ionisation_energy_hse06_eV": 5.18, "electron_affinity_hse06_eV": 2.17, "gap_at_face_eV": 0.71, "empty_surface_states_below_conduction_bottom_eV": 1.42, "tensile_surface_stress_averaged_over_directions_N_per_m": 0.4, "outer_atoms_move_out_from_slab_middle_A": {"O": {"least": -0.46, "greatest": -0.08}}, "moment_within_spheres_of_topmost_atoms_μB": {"V": 2.14}, "their_moment_within_spheres_in_the_crystal_μB": {"V": 2.27}}, "structure": {"cell": {"a": 10.484, "b": 6.076, "c": 4.862}, "sites": [["V", "4a", 0, 0, 0], ["V", "4c", 0.2274, 0.25, 0.494], ["Si", "4c", 0.4053, 0.25, 0.9281], ["O", "4c", 0.05, 0.25, 0.7066], ["O", "4c", 0.405, 0.25, 0.2605], ["O", "8d", 0.1614, 0.5362, 0.2786]], "relaxed_in": "r²SCAN+U (U = 1 eV on V)", "starting_structure": "a calculated one from the Alexandria database", "slab": {"atoms": 84, "thickness_A": 15.8, "surface_cell": {"a": 4.86, "b": 12.12, "gamma": 90.0}}}, "ground_state": {"method": "r²SCAN+U", "program": "dft", "energy_above_hull_meV_per_atom": 27, "magnetic_order": "antiferromagnetic", "kind_of_order_is_decided_in_this_method": false}, "notes_on_the_results": {"notes": ["Relaxing moves V atoms by up to 1.3 Å, so the values are of a face that has rearranged, and may no longer end as it was cut.", "Another cut of this face gives 1.86 J/m².", "The remaining notes are on the crystal's structure and ground state.", "The crystal lies 27 meV per atom above another structure of this formula, one from the Materials Project in space group Fd-3m.", "The magnetic order is undecided, since the lowest states are too close to rank with confidence.", "In its magnetic order, a distortion shifts atoms by up to 0.04 Å, which is averaged out in the structure that is given."]}, "run_times": {"this_property": ["The learned potential PET-OMat, first guess at the structure, which DFT may not use (28 atoms): 9 s on 4 vCPUs (Intel Xeon).", "The learned potential PET-OMat, screening and relaxations of candidate slabs, 4 runs: from 97 s (at most 96 atoms, 1 face) to 6.8 min (at most 96 atoms, 9 faces) on 16 vCPUs (AMD EPYC), summing to 16 min.", "r²SCAN+U relaxation in a fixed cell, 9 runs (spin-polarised, cell with vacuum): from 26 s (28 atoms, 12 k-points, 4 steps) to 6.5 min (84 atoms, 24 k-points, 8 steps) on 16 vCPUs (AMD EPYC), summing to 24 min.", "r²SCAN+U single point, 19 runs (spin-polarised): from 17 s (28 atoms, 40 k-points) to 13 min (84 atoms, 72 k-points, cell with vacuum) on 16 vCPUs (AMD EPYC), summing to 45 min.", "r²SCAN+U single point (28 atoms, 6 k-points, spin-polarised, cell with vacuum): 37 s on 4 vCPUs (AMD EPYC).", "r²SCAN+U single point with band energies, 5 runs (spin-polarised): from 14 s (28 atoms, 30 k-points, bands at 1 k-point) to 7.0 min (84 atoms, 60 k-points, bands at 18 k-points, cell with vacuum) on 16 vCPUs (AMD EPYC), summing to 17 min.", "HSE06 single point with band energies (28 atoms, 30 k-points, bands at 3 k-points, spin-polarised): 1.7 min on 16 vCPUs (AMD EPYC).", "HSE06 single point, 4 runs (spin-polarised, cell with vacuum): from 88 s (28 atoms, 6 k-points) to 8.9 min (56 atoms, 10 k-points) on 16 vCPUs (AMD EPYC), summing to 25 min.", "Together these used 34 vCPU-hours.", "These runs were for 5 cuts of its faces together."]}}